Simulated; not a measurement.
{"formula": "Mn2GaB2", "space_group": "Cmmm", "property": "relaxed structure and formation energy", "method": {"name": "r²SCAN", "program": "dft", "known_error": "On magnetic metals in our tests, it missed measured formation enthalpies by 0.08 eV per atom and volumes by 2% on average. Its competing phases and elements may have used one too. Put on one zero, their energies agreed within 0.13 meV per atom in nine of ten, but about one magnetic run in fifty ended in another state."}, "notes": ["A learned potential took the relaxation's first steps, and DFT finished it. No distortion of lower symmetry was looked for, except any that an order of spins or orbitals brings, so the crystal may be unstable against one.", "The hull is built from a list of measured and predicted phases of these elements, in the same method. Most of those were relaxed by a learned potential and then loosely by DFT, which in a few left the potential's cell as it was.", "In our tests the cohesive energies of 22 transition metals missed by 0.4 eV per atom on average, and a compound carries its elements' errors in proportion.", "The states at the Fermi level are averaged over about 0.1 eV.", "Our list of phases has no other structure of this formula, so none was compared.", "r²SCAN can give a metal moments that are too large, or that the real one lacks, and can choose the wrong order."], "structure": {"cell": {"a": 2.983, "b": 10.921, "c": 3.054}, "sites": [["Mn", "4i", 0, 0.1422, 0], ["Ga", "2c", 0.5, 0, 0.5], ["B", "4j", 0, 0.2906, 0.5]], "relaxed_in": "r²SCAN", "before_relaxation": {"source": "a calculated one from the Open Quantum Materials Database", "space_group": "Cmmm", "cell": {"a": 2.907, "b": 11.167, "c": 2.843}, "sites": [["Mn", "4i", 0, 0.1475, 0], ["Ga", "2c", 0.5, 0, 0.5], ["B", "4j", 0, 0.2926, 0.5]]}}, "values": {"formation_energy_eV_per_atom": -0.286, "energy_above_hull_meV_per_atom": 89, "cohesive_energy_eV_per_atom": 4.62, "band_gap_eV": 0.0, "states_at_fermi_level_per_eV_per_atom": 0.29, "unenhanced_sommerfeld_coefficient_mJ_per_K2_per_mol_of_atoms": 0.69, "density_g_per_cm3": 6.72, "volume_Å3_per_atom": 9.95, "magnetic_order": "antiferromagnetic", "kind_of_order_is_decided_in_this_method": true, "net_moment_μB_per_formula_unit": 0.0, "dimensions_of_bonding": 3, "is_polar": false, "nearest_neighbours_Å": {"B–B": 1.73, "Mn–B": 2.23, "Ga–B": 2.29}, "neighbours": {"Mn": "6 B (2 at 2.23 and 4 at 2.26 Å), 4 Ga at 2.64 Å and 7 Mn at 2.79 to 3.10 Å", "Ga": "2 B at 2.29 Å (180° apart) and 8 Mn at 2.64 Å", "B": "2 B at 1.73 Å (119° apart), 6 Mn (2 at 2.23 and 4 at 2.26 Å) and 1 Ga at 2.29 Å"}, "shortest_distances_of_other_pairs_Å": {"Ga–Ga": 2.98}, "lowest_mixture_of_other_formulas": [{"formula": "MnB", "space_group": "Pnma", "share_of_atoms": 0.8, "formation_energy_eV_per_atom": -0.468, "structure_is_from": "the Materials Project"}, {"formula": "Ga", "share_of_atoms": 0.2}], "energy_above_that_mixture_meV_per_atom": 89}, "notes_on_the_results": {"notes": ["The formation energy is relative to antiferromagnetic δ-Mn (lower in r²SCAN than its usual form), α-Ga and α-rhombohedral B.", "The relaxed crystal is itself among the listed phases, one built by analogy with a form of Mn₂AlB₂.", "Its electrons could fill whole bands, but these overlap the next by at least 1.23 eV."]}, "run_times": {"relaxation_and_ground_state": ["The learned potential PET-OMat, first guess at the structure, which DFT may not use (5 atoms): 10 s on 4 vCPUs (AMD EPYC).", "r²SCAN single point, 26 runs: from 4 s (5 atoms, 196 k-points, spin-polarised) to 34 s (10 atoms, 400 k-points, spin-polarised, light settings) on 4 vCPUs, summing to 6.2 min.", "r²SCAN single point (10 atoms, 540 k-points, spin-polarised, light settings): 3 s on one H100 GPU.", "r²SCAN single point, 3 runs (10 atoms, spin-polarised, light settings): from 4 s (486 k-points) to 5 s (560 k-points) on 16 vCPUs, summing to 13 s.", "r²SCAN relaxation, 7 runs (spin-polarised): from 10 s (5 atoms, 800 k-points, 2 steps) to 48 s (10 atoms, 384 k-points, 7 steps) on 4 vCPUs, summing to 2.9 min.", "r²SCAN single point with band energies (10 atoms, 864 k-points, bands at 382 k-points, spin-polarised): 17 s on 16 vCPUs (AMD EPYC).", "Together these used 45 vCPU-minutes and 3 s of an H100."]}}